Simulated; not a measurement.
{"formula": "Zr3C2O", "space_group": "C2/m", "property": "electric field gradients and quadrupole couplings", "method": {"name": "r²SCAN", "program": "dft", "known_error": "In our tests on 74 crystals, 83 quadrupole couplings of various elements lay typically 10% from the measured ones, and within 25% four times in five, though small ones can be far off."}, "notes": ["The gradients are for atoms at rest. Vzz is the tensor's principal value of largest size. A coupling is the size of eQVzz/h, for the isotope's tabulated quadrupole moment Q (Stone, IAEA, INDC(NDS)-0833, 2021). A site's number counts its element's sites in the structure's order."], "structure": {"cell": {"a": 5.722, "b": 9.909, "c": 5.741, "beta": 109.5}, "sites": [["Zr", "4i", 0.2619, 0, 0.7567], ["Zr", "8j", 0.2491, 0.3382, 0.7628], ["C", "2a", 0, 0, 0], ["C", "2d", 0, 0.5, 0.5], ["C", "4g", 0, 0.334, 0], ["O", "4h", 0, 0.1661, 0.5]], "relaxed_in": "r²SCAN", "starting_structure": "a guess, made by putting other elements into another crystal's structure, and relaxing or resizing it with learned potentials"}, "values": {"sites": {"Zr1": {"Vzz_1e21_V_per_m2": -9.31, "asymmetry": 0.16, "isotope": "91Zr", "quadrupole_coupling_size_MHz": 39.6, "highest_NQR_line_MHz": 11.8}, "Zr2": {"Vzz_1e21_V_per_m2": -9.53, "asymmetry": 0.24, "isotope": "91Zr", "quadrupole_coupling_size_MHz": 40.6, "highest_NQR_line_MHz": 12.0}, "C1": {"Vzz_1e21_V_per_m2": 1.01, "asymmetry": 0.06}, "C2": {"Vzz_1e21_V_per_m2": -0.39, "asymmetry": 0.69}, "C3": {"Vzz_1e21_V_per_m2": -0.54, "asymmetry": 0.62}, "O": {"Vzz_1e21_V_per_m2": -0.55, "asymmetry": 0.33, "Vzz_axis": "at 57° to its shortest bond (to Zr)", "isotope": "17O", "quadrupole_coupling_size_MHz": 0.343, "highest_NQR_line_MHz": 0.101}}}, "ground_state": {"method": "r²SCAN", "program": "dft", "energy_above_hull_meV_per_atom": 0, "magnetic_order": "none"}, "notes_on_the_results": {"notes": ["By Löwdin's projections, O's p orbital along the axis of Vzz holds 1.67 electrons, and the two across it 1.67 each on average. These counts move charge from anions to cations, so they compare only between sites with like neighbours, and to about 0.03 electron. In our tests an imbalance of under 0.2 electron followed the gradient poorly.", "At Zr1, Zr2, C1, C2 and C3, a coarser mesh of k-points may change the gradient by up to a quarter, or by 0.04 × 10²¹ V/m² where it is small."]}, "run_times": {"this_property": ["r²SCAN single point with electric field gradients, 2 runs (12 atoms): 9 s (576 k-points) and 11 s (11×11×11 k-mesh) on 16 vCPUs (AMD EPYC).", "r²SCAN single point (12 atoms, 576 k-points): 12 s on 16 vCPUs (AMD EPYC).", "Together these used 8.5 vCPU-minutes."]}}